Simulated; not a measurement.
{"formula": "CaLaNS", "space_group": "R3m", "property": "large polarons", "method": {"name": "r²SCAN, by Fröhlich's model and Feynman's solution of it, from the band masses, the Born charges and the vibrations at Γ", "program": "dft", "known_error": "In our tests on six simple semiconductors and halides, the electrons' coupling lay within 20% of the value that follows from measurements in five (listed by Devreese, arXiv:cond-mat/0004497) and was half of it in CuCl (whose measured phonon we took from memory), and holes, edges of d or f bands and compounds of Pb, Bi or Po weren't tested."}, "notes": ["Masses are in electron masses, at the polar phonons' energy from each band edge, and α is the Fröhlich coupling. The model leaves out short-range forces, which can trap a carrier whatever its α.", "Here k is in the reciprocal vectors of the cell that is given.", "The remaining notes are on the crystal's structure and ground state.", "The gap in r²SCAN is typically 20 to 30% too narrow, by our tests."], "structure": {"cell": {"a": 3.855, "c": 19.351}, "sites": [["Ca", "3a", 0, 0, 0], ["La", "3a", 0, 0, 0.4754], ["N", "3a", 0, 0, 0.7494], ["S", "3a", 0, 0, 0.2471]], "relaxed_in": "r²SCAN", "starting_structure": "a calculated one from the Alexandria database"}, "values": {"electron_frohlich_coupling": 1.57, "electron_polaron_binding_meV": 85, "electron_polaron_mass_m_e": 0.89, "hole_frohlich_coupling": null, "hole_polaron_binding_meV": null, "hole_polaron_mass_m_e": null, "mean_longitudinal_polar_phonon_meV": 53}, "ground_state": {"method": "r²SCAN", "program": "dft", "energy_above_hull_meV_per_atom": 65, "magnetic_order": "none"}, "notes_on_the_results": {"notes": ["ε∞ is 6.18 and ε₀ is 21.9, and 1/ε∞ − 1/ε₀, as a mean over directions, is 0.115. The longitudinal polar modes that screen most lie between 45 and 58 meV.", "Electrons, at the zone-boundary point k = (0, 0.5, 1): the conductivity mass is 0.63, and α uses ⟨√m⟩² = 0.72. Summed over the polar modes, α is 1.57, and with a mean phonon of 53 meV the length √(ħ/2mω) is 10.0 Å. The polaron is bound by 85.3 meV, and its mass is 0.89. With the band's anisotropy, the coupling is taken to add to the polaron's mass as α = 1.84 would in a round band. By direction and band, the masses run from about 0.43 to 2.8 or more, so one mass stands for them only roughly.", "Holes, at a point near k = (0.32, 0.17, 1.26): the conductivity mass is 2.2, and α uses ⟨√m⟩² = 3.2. Summed over the polar modes, α is 3.32, and with a mean phonon of 53 meV the length √(ħ/2mω) is 4.7 Å. The polaron is bound by 185 meV, and its mass is 5.7. With the band's anisotropy, the coupling is taken to add to the polaron's mass as α = 4.01 would in a round band. By direction and band, the masses run from about 1.5 to 28 or more, so one mass stands for them only roughly. So heavy a carrier, with so short a length, may really be a small polaron, which this model doesn't describe. None of these numbers for the holes counts as a value, since in r²SCAN another valley at the zone-boundary point k = (0.5, 0, 0.5), or a flat stretch of the band, lies within 0.05 eV of their edge, and the model leaves that out."]}, "run_times": {"this_property": ["r²SCAN DFPT Γ-point phonons, permittivity and Born charges with their ground state (4 atoms, 196 k-points, further k-points of its own for the field's response): 31 s on 4 vCPUs (Intel Xeon).", "r²SCAN single point with band energies, 5 runs (4 atoms, 108 k-points): from 5 s (bands at 1 k-point) to 17 s (bands at 393 k-points) on 4 vCPUs (Intel Xeon), summing to 43 s.", "Together these used 4.9 vCPU-minutes."]}}